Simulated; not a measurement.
{"formula": "TlYSe2", "space_group": "R-3m", "property": "band gap", "method": {"name": "HSE06, without phonons or spin–orbit coupling, but for the values that name the coupling", "program": "dft", "known_error": "In our tests on 150 semiconductors to which it gave 1 to 4 eV, HSE06 missed the measured gap by 0.3 eV on average, and was up to about 1 eV too narrow in ionic ones."}, "notes": ["HSE06's band edges were sought on its k-mesh, at points where the ground state's bands lie at or near their edges, and where its own levels pointed to a narrower gap. So a place that symmetry doesn't fix is usually taken from those bands, and is only rough.", "The change that spin–orbit coupling makes to the gap is from HSE06 made self-consistent with it.", "In our tests on 16 gaps under 4 eV, HSE06 with the coupling was 0.2 eV narrower than measured on average, and it can be 1 eV narrower in an ionic crystal.", "Coordinates of k are in the reciprocal axes of the conventional cell."], "values": {"band_gap_eV": 1.75, "gap_type": "indirect", "valence_top_at": "zone-boundary point k = (0, 0, 1.5)", "conduction_bottom_at": "near k = (0, 0.47, 1.13)", "least_direct_gap_eV": 2.58, "least_direct_gap_at": "zone-boundary point k = (0, 0, 1.5)", "band_gap_with_spin_orbit_eV": 1.62, "least_direct_gap_with_spin_orbit_eV": 2.43}, "structure": {"cell": {"a": 4.141, "c": 23.077}, "sites": [["Tl", "3a", 0, 0, 0], ["Y", "3b", 0, 0, 0.5], ["Se", "6c", 0, 0, 0.2354]], "relaxed_in": "r²SCAN+rVV10", "starting_structure": "a calculated one from the Materials Project"}, "ground_state": {"method": "r²SCAN+rVV10", "program": "dft", "energy_above_hull_meV_per_atom": 0, "band_gap_eV": 1.46, "band_gap_with_spin_orbit_eV": 1.37, "magnetic_order": "none"}, "run_times": {"this_property": ["HSE06 single point with band energies, 2 runs (4 atoms): 8 s (32 k-points, bands at 1 k-point) and 19 s (196 k-points, bands at 4 k-points) on 16 vCPUs (AMD EPYC).", "HSE06+SOC single point with band energies (4 atoms, 32 k-points, bands at 1 k-point): 25 s on 16 vCPUs (AMD EPYC).", "Together these used 14 vCPU-minutes."]}}